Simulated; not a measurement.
{"formula": "BaPtGe", "space_group": "P2_13", "property": "surface energy and work function", "of": {"face": "(1 1 1)", "terminations": ["half a plane of Ba, with Pt at 0.73 Å beneath it as cut", "half a plane of Ba, with Ge at 0.45 Å beneath it as cut"]}, "method": {"name": "r²SCAN on a slab", "program": "dft", "known_error": "In our r²SCAN tests, work functions were 0.2 eV too low on average and up to 0.7 (37 faces of 16 crystals), and five elements' mean surface energies within 21% of measurement; compounds' are untested."}, "notes": ["The surface stress is rough: in our test on one face of a metal, it went from 0.8 to 1.9 N/m with the mesh and the thickness.", "The cut leaves half of one plane on each side, and a face that ends in a whole plane can have very different values.", "The cut breaks 10.0 Ba–Ge (3.47 to 3.55 Å), 10.0 Ba–Pt (3.19 to 3.46 Å) and 3.8 Pt–Ge (2.44 Å) bonds per nm², for the two new faces together.", "The slab's two sides differ, so its energy and stress are their means, and any pair of numbers is in the order of the terminations.", "The slab is bare and stoichiometric. A learned potential (PET-OMat) chose its cut and starting positions, from which r²SCAN relaxed it, with its middle held. A reconstruction may have been missed, and no other thickness was tried.", "The values leave out spin–orbit coupling."], "structure": {"cell": {"a": 6.79}, "sites": [["Ba", "4a", 0.1123, 0.1123, 0.1123], ["Pt", "4a", 0.8411, 0.8411, 0.8411], ["Ge", "4a", 0.4072, 0.4072, 0.4072]], "relaxed_in": "r²SCAN", "starting_structure": "a measured one from the Crystallography Open Database", "slab": {"atoms": 72, "thickness_A": 11.8, "surface_cell": {"a": 9.6, "b": 16.63, "gamma": 90.0}}}, "values": {"mean_surface_energy_J_per_m2": 0.99, "work_function_eV": [3.38, 3.2], "mean_tensile_surface_stress_averaged_over_directions_N_per_m": 0.3, "outer_atoms_move_out_from_slab_middle_A": [{"Ba": -0.18}, {"Ba": 0.01}]}, "ground_state": {"method": "r²SCAN", "program": "dft", "energy_above_hull_meV_per_atom": 0, "magnetic_order": "none"}, "notes_on_the_results": {"notes": ["Another cut of this face gives 0.98 J/m², as the mean of its two sides."]}, "run_times": {"this_property": ["The learned potential PET-OMat, first guess at the structure, which DFT may not use (12 atoms): 14 s on 4 vCPUs (AMD EPYC).", "The learned potential PET-OMat, screening and relaxations of candidate slabs, 3 runs (at most 112 atoms): from 58 s (1 face) to 3.1 min (9 faces) on 16 vCPUs (AMD EPYC), summing to 5.3 min.", "r²SCAN relaxation in a fixed cell, 5 runs (cell with vacuum): from 47 s (36 atoms, 16 k-points, 5 steps) to 9.7 min (72 atoms, 12 k-points, 11 steps) on 16 vCPUs (AMD EPYC), summing to 14 min.", "r²SCAN single point, 9 runs: from 30 s (12 atoms, 640 k-points) to 5.0 min (72 atoms, 24 k-points, cell with vacuum) on 16 vCPUs (AMD EPYC), summing to 14 min.", "Together these used 9.1 vCPU-hours.", "These runs were for 5 cuts of its faces together."]}}